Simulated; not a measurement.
{"formula": "Pd4GaAs", "space_group": "Pnma", "property": "Bader charges", "method": {"name": "r²SCAN, with Bader's analysis of the density", "program": "our DFT code", "known_error": "In our tests on over 100 crystals, our DFT code's and VASP's mean charges of an element differed by 0.01 e in the median, and by about 0.3 e at most, in perchlorates, where our DFT code's match a calculation with all the electrons."}, "notes": ["Sites are numbered by element in the order of the structure's list, and are given only where an element's atoms differ by 0.05 e or more.", "A Bader charge is not an oxidation state: in a salt it's usually smaller, and in an alloy it also counts how the atoms share the space.", "Our own script averages the atoms' charges, and gives any maximum of the density on a bond between two like atoms of a non-metal or metalloid to those atoms.", "Electrons between the atoms, as in an electride, count as an atom's unless the density has a maximum there."], "structure": {"cell": {"a": 6.67, "b": 3.489, "c": 15.673}, "sites": [["Pd", "4c", 0.0237, 0.25, 0.0693], ["Pd", "4c", 0.0448, 0.25, 0.7866], ["Pd", "4c", 0.1306, 0.25, 0.559], ["Pd", "4c", 0.1236, 0.25, 0.3401], ["Ga", "4c", 0.2586, 0.25, 0.1912], ["As", "4c", 0.2503, 0.25, 0.9398]], "relaxed_in": "r²SCAN", "starting_structure": "a calculated one from the Alexandria database"}, "values": {"mean_charges_e": {"Pd": -0.18, "Ga": 0.62, "As": 0.11}, "charges_of_unlike_sites_e": {"Pd1": -0.17, "Pd2": -0.22, "Pd3": -0.09, "Pd4": -0.24}, "mean_basin_volumes_Å3": {"Pd": 16.2, "Ga": 12.1, "As": 14.1}}, "ground_state": {"method": "r²SCAN", "program": "our DFT code", "energy_above_hull_meV_per_atom": 8, "magnetic_order": "none"}, "notes_on_the_results": {"notes": ["The remaining notes are on the crystal's structure and ground state.", "The crystal lies 8 meV per atom above another structure of this formula, one built by analogy with a form of Pd₄SiAs, in space group Pnma too but with its atoms arranged differently."]}, "run_times": {"this_property": ["Our DFT code, r²SCAN single point with Bader charges (24 atoms, 288 k-points): 73 s on 16 vCPUs (Intel Xeon)."]}}